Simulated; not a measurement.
{"formula": "K5Y2Si4O13F", "space_group": "P2_1/m", "property": "refractive index and optical absorption", "method": {"name": "r²SCAN by independent particles, moved to HSE06's gap, without excitons, local fields, phonons or spin–orbit coupling", "program": "dft", "known_error": "In our tests on 54 crystals with direct gaps over 1.2 eV, it missed the refractive index measured below the gap by 3% on average, while Abbe numbers were about a quarter too high, and absorption near the edge was often only half the measured."}, "notes": ["The onsets share the error of HSE06's gap. In our tests on 19 crystals other than halides to which it gave over 6 eV, HSE06 missed the measured gap, mostly an edge of absorption, by 0.65 eV on average, and was usually too narrow.", "The remaining notes are on the crystal's structure and ground state.", "The gap in r²SCAN is typically 20 to 30% too narrow, by our tests."], "structure": {"cell": {"a": 7.145, "b": 5.779, "c": 17.972, "beta": 92.45}, "sites": [["K", "2e", 0.0246, 0.25, 0.2502], ["K", "2e", 0.2932, 0.25, 0.6838], ["K", "2e", 0.2984, 0.25, 0.4949], ["K", "2e", 0.6284, 0.25, 0.8049], ["K", "2e", 0.7687, 0.25, 0.0107], ["Y", "2e", 0.0944, 0.25, 0.8691], ["Y", "2e", 0.8303, 0.25, 0.6099], ["Si", "2e", 0.2129, 0.25, 0.0766], ["Si", "2e", 0.4615, 0.25, 0.3261], ["Si", "2e", 0.5836, 0.25, 0.168], ["Si", "2e", 0.8362, 0.25, 0.4166], ["O", "2e", 0.1806, 0.25, 0.9865], ["O", "2e", 0.431, 0.25, 0.2343], ["O", "2e", 0.446, 0.25, 0.0917], ["O", "2e", 0.6891, 0.25, 0.3413], ["O", "2e", 0.7195, 0.25, 0.4921], ["O", "4f", 0.0441, 0.5161, 0.5929], ["O", "4f", 0.1268, 0.0179, 0.1126], ["O", "4f", 0.2931, 0.5173, 0.8283], ["O", "4f", 0.3739, 0.0146, 0.3558], ["F", "2e", 0.9592, 0.25, 0.742]], "relaxed_in": "r²SCAN", "starting_structure": "a calculated one from the Materials Project"}, "values": {"refractive_index_at_long_wavelengths": 1.61, "electronic_permittivity": 2.58, "refractive_index_at_589_nm": 1.62, "refractive_index_at_589_nm_by_polarisation": {"at 37° from c": 1.61, "at 34° from a": 1.62, "along b": 1.63}, "birefringence_at_long_wavelengths": 0.02, "birefringence_at_589_nm": 0.021, "abbe_number": 65, "onset_of_direct_absorption_at_1_per_μm_eV": 7.34, "onset_above_band_gap_eV": 1.16, "onset_of_direct_absorption_at_10_per_μm_eV": 7.85, "direct_absorption_at_589_nm_per_μm": 0, "efficiency_of_an_ideal_solar_cell_0.5_μm_thick_by_direct_absorption_percent": 0.0}, "ground_state": {"method": "r²SCAN", "program": "dft", "energy_above_hull_meV_per_atom": 0, "magnetic_order": "none"}, "notes_on_the_results": {"notes": ["Every transition is moved up by 1.00 eV, which makes the least direct gap 6.19 eV, as in HSE06. The band gap in HSE06 is 6.17 eV, and without phonons nothing is absorbed between the two.", "The transition across r²SCAN's least direct gap, at Γ, is forbidden or nearly so: its Kane energy 2|p|²/m is under 0.01 eV. The first transition at that point whose mean Kane energy is 1 eV or more lies 1.18 eV higher.", "Direct absorption that is under 1 per μm, but can still matter in a thick piece, begins at the least direct gap of 6.19 eV.", "Some polarisation reaches 1 per μm at 7.24 eV, and at 7.38 eV all of them do, a spread of 0.14 eV. The first polarisation lies along c and the last at 9° from a, 79° apart.", "Up to 13 eV, the mean ε₂, smoothed by 0.1 eV, has peaks of 2.4 at 8.6 eV and 2.9 at 10.6 eV."]}, "run_times": {"this_property": ["HSE06 single point with band energies (50 atoms, 8 k-points, bands at 4 k-points): 36 s on 32 vCPUs (AMD EPYC).", "r²SCAN single point with independent-particle optics (50 atoms, 24 k-points, 12-point k-mesh for the optics, 343 bands, k·p interpolation between the k-points): 51 s on 16 vCPUs (AMD EPYC).", "r²SCAN single point with independent-particle optics (50 atoms, 24 k-points, 1 k-point for the optics, 116 empty bands): 31 s on 16 vCPUs (AMD EPYC).", "Together these used 41 vCPU-minutes."]}}